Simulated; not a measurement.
{"formula": "Na4MnSbO6", "space_group": "P1", "property": "Bader charges", "method": {"name": "r²SCAN+U (U = 1.7 eV on Mn), with Bader's analysis of the density", "program": "our DFT code", "known_error": "In our tests on over 100 crystals, our DFT code's and VASP's mean charges of an element differed by 0.01 e in the median, and by about 0.3 e at most, in perchlorates, where our DFT code's match a calculation with all the electrons."}, "notes": ["Sites are numbered by element in the order of the structure's list, and are given only where an element's atoms differ by 0.05 e or more.", "A Bader charge is not an oxidation state: in a salt it's usually smaller, and in an alloy it also counts how the atoms share the space.", "Our own script averages the atoms' charges, and gives any maximum of the density on a bond between two like atoms of a non-metal or metalloid to those atoms.", "The values leave out spin–orbit coupling.", "The remaining notes are on the crystal's structure and ground state.", "In our tests on oxides, the gap in r²SCAN with a U missed measured ones by 0.5 eV on average, and was about as often too wide as too narrow.", "r²SCAN+U can choose the wrong magnetic order, or give one to a crystal that really has none."], "caution": "The crystal's structure or ground state is in some doubt; see the notes after the results.", "structure": {"cell": {"a": 5.379, "b": 5.383, "c": 5.673, "alpha": 71.73, "beta": 80.33, "gamma": 61.81}, "sites": [["Na", "1a", 0, 0, 0], ["Na", "1a", 0.0079, 0.4928, 0.4991], ["Na", "1a", 0.3116, 0.8399, 0.5039], ["Na", "1a", 0.6786, 0.1569, 0.4914], ["Mn", "1a", 0.3388, 0.3355, 0.9994], ["Sb", "1a", 0.6709, 0.6727, 0.9985], ["O", "1a", -0.0001, 0.3085, 0.1943], ["O", "1a", 0.3745, 0.5546, 0.2025], ["O", "1a", 0.3755, 0.0673, 0.8034], ["O", "1a", 0.6253, 0.444, 0.7968], ["O", "1a", 0.649, 0.8948, 0.2243], ["O", "1a", 0.9732, 0.729, 0.7734]], "relaxed_in": "r²SCAN+U (U = 1.7 eV on Mn)", "starting_structure": "a guess, made by putting other elements into another crystal's structure, and relaxing or resizing it with learned potentials"}, "values": {"mean_charges_e": {"Na": 0.86, "Mn": 1.79, "Sb": 2.94, "O": -1.36}, "charges_of_unlike_sites_e": {"O1": -1.36, "O2": -1.33, "O3": -1.36, "O4": -1.33, "O5": -1.4, "O6": -1.41}, "mean_basin_volumes_Å3": {"Na": 7.8, "Mn": 8.4, "Sb": 9.3, "O": 14.8}}, "ground_state": {"method": "r²SCAN+U", "program": "our DFT code", "energy_above_hull_meV_per_atom": 6, "magnetic_order": "ferromagnetic", "kind_of_order_is_decided_in_this_method": false}, "notes_on_the_results": {"notes": ["The remaining notes are on the crystal's structure and ground state.", "The magnetic order is undecided, since the lowest states are too close to rank with confidence.", "The gap depends on the order: in r²SCAN+U and on the same k-points, another state, with opposed spins and no net moment, has a gap that is 0.18 eV wider."]}, "run_times": {"this_property": ["Our DFT code, r²SCAN+U single point with Bader charges (12 atoms, 336 k-points, spin-polarised): 66 s on 16 vCPUs (Intel Xeon)."]}}